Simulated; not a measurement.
{"material": "A free film of non-polar orthorhombic (Pbcn) ZrO2 with (110) faces, 6 layers of cations thick, at its crystal's own lattice, bare", "series": ["A free film of non-polar orthorhombic (Pbcn) ZrO2 with (110) faces, at its crystal's own lattice, bare. What changes is the thickness.", "A free film of a compound in the phase non-polar orthorhombic (Pbcn) with (110) faces, 6 layers of cations thick, at its crystal's own lattice, bare. What changes is the compound."], "method": "Plane-wave PAW DFT in VASP 6.6.1, with static nuclei and a 600 eV cutoff, on a neutral periodic film of Zr24O48 with 14 Å of vacuum and a dipole correction. It was cut from the crystal's r²SCAN+rVV10 structure (indexed on a cell of 5.029, 5.615 and 5.183 Å at 90.0°, 90.0° and 90.0°), with a face of 5.183 × 7.538 Å at 90.0°. Energies are on a 2×1 k-mesh that is shifted off Γ. Levels are on a 2×2 one with Γ, which can miss a band's edge, and so are HSE06's energies, as differences from r²SCAN+rVV10's. One-shot HSE06 is HSE06's energy and levels on r²SCAN+rVV10's orbitals, without self-consistency. There is no vibrational energy, substrate or electrode. The learned potential PET-MAD, with an electrostatic term of ours, relaxed 245 arrangements of a face on 1 cut between the layers of cations, with the inside held, and then 28 whole films. It also relaxed 3 starts made from the forms that like films take at another thickness or strain, in a smaller cell or in a like compound. With steps from PET-MAD, r²SCAN+rVV10 relaxed 8 structures, and this is the lowest that keeps the phase. The others ended -0.53, -0.53, -0.54, -0.75, -0.75, -1.06 and -1.06 eV from it. No larger cell was searched, and no other phase unless this film or a like one fell into it. It was held to the symmetry that it was cut with. The other functionals' values are single points on that structure and on its crystal's. By our own marks, a film keeps its phase if at most a twentieth of its middle layers' bonds break, as few are new, and as vectors they lie within 0.35 Å of the crystal's on average. A bond that moves by over 1.2 Å counts as broken.", "known_errors": ["r²SCAN+rVV10's bare surface energies, as means over Wulff shapes, against 17 measured on oxides, nearly all by calorimetry on powders: 28% off on average (our mark is 25%), and 7 are too large in size; the changes between them are 79% off (mark 50%), and 37 of 49 go the right way. This missed our marks. The measurements disagree too: monoclinic ZrO2 has 3.45 J/m² by its heat of solution (Radha et al., 2009), and 1.93 by that of adsorbing water (Drazin and Castro, 2015).", "r²SCAN+rVV10's shifts of the outer atoms, against 18 from diffraction on TiO2, Al2O3, MgO and ZnO: 64% off on average (our mark is 40%), and 12 are too large in size; 16 of 18 have the right sign. This missed our marks.", "The crystals' ionisation energies in HSE06, one-shot or self-consistent, against 9 from photoemission on oxides and GaN: 7% off on average (our mark is 10%), and 3 are too large in size; the changes between them are 71% off (mark 50%), and 24 of 27 go the right way. This missed our marks.", "A search with twice the effort, from another seed, found a lower form, by over 0.02 J/m², in 0 of 40 bare films that keep their phase. The largest gain was 0.00 J/m², or 0% of their mean surface energy.", "The records give the forms so found, but a film with no such start may have missed as much.", "In PBEsol, Quantum ESPRESSO's energies for each area differ from VASP's by 1.1% on average, in 82 of our bare films.", "On average over the 319 of our bare ZrO2 films that had both, one-shot HSE06 differs from self-consistent HSE06 by 0.2% in the energy for each area, +0.05 eV (+0.6%) in the ionisation energy and +0.12 eV (+2.4%) in the gap."], "doubts": ["Some of these results are doubtful; see the notes after them."], "thickness_at_the_crystal's_density_nm": 2.25, "r²SCAN+rVV10_phase": "Of the 60 bonds that its middle has as cut, it has broken 0, and it has made 0 new. As vectors they lie 0.03 Å from the crystal's. The coordination there is 5.8. So it keeps its phase, but only while its symmetry is held. Without its symmetry, the lowest film that was found lies 1.06 eV a cell (44 meV per cation) lower in r²SCAN+rVV10, at the same lattice. Of the 60 bonds that that one's middle has as cut, it has broken 0, and it has made 10 new. As vectors they lie 0.42 Å from the crystal's. The coordination there is 6.6. So it has left its phase, as it was cut. Of the compound's crystals that we calculated, each turned and strained to fit, the nearest to its middle is polar orthorhombic (Pca2₁), with the atoms a root-mean-square 0.06 Å off, and the next is non-polar orthorhombic (Pbcn), at 0.33 Å.", "energies": {"about": "The film's energy over that of its crystal, for the area of its two faces, so it's their mean.", "surface_energy_J_per_m2": {"r²SCAN+rVV10": 1.722, "r²SCAN": 1.516, "PBEsol": 1.384, "LDA": 1.551, "one-shot HSE06": 1.385, "spread_as_percent_of_the_main_value": 20}, "the_compound's_usual_phase": "monoclinic (P2₁/c)", "the_film's_energy_over_that_phase's_crystal_meV_per_cation": {"r²SCAN+rVV10": 492.4, "r²SCAN": 434.0, "PBEsol": 440.8, "LDA": 513.4, "one-shot HSE06": 390.1}, "its_own_crystal's_part_of_that_meV_per_cation": {"r²SCAN+rVV10": 142.5, "r²SCAN": 125.9, "PBEsol": 159.5, "LDA": 198.1, "one-shot HSE06": 108.6}}, "r²SCAN+rVV10_stress": {"about": "The film's stress beyond its crystal's, as the mean of its two faces. It's positive where a face would shrink, and x is along the cell's first axis.", "surface_stress_N_per_m": {"xx": -3.28, "yy": -0.38, "xy": -0.01}}, "levels_eV": {"the_top's_vacuum_over_the_bottom's": {"r²SCAN+rVV10": 0.0, "r²SCAN": 0.0, "PBEsol": 0.0, "LDA": 0.0}, "about_the_edges": "Against the vacuum beside each face. The film's own edges are its last filled and first empty levels, wherever in the film they lie. The crystal's edges are those of the bulk, placed by the mean potential at the middle layers' cations, so they leave out surface states and confinement.", "the_film's_own_edges": {"r²SCAN+rVV10": {"top": {"ionisation_energy": 6.47, "electron_affinity": 2.13}, "bottom": {"ionisation_energy": 6.47, "electron_affinity": 2.13}, "gap": 4.35}, "one-shot HSE06": {"top": {"ionisation_energy": 7.22, "electron_affinity": 1.65}, "bottom": {"ionisation_energy": 7.22, "electron_affinity": 1.65}, "gap": 5.56}}, "the_crystal's_edges": {"r²SCAN+rVV10": {"top": {"ionisation_energy": 6.57, "electron_affinity": 1.49}, "bottom": {"ionisation_energy": 6.57, "electron_affinity": 1.49}, "gap": 5.08}, "one-shot HSE06": {"top": {"ionisation_energy": 7.33, "electron_affinity": 0.99}, "bottom": {"ionisation_energy": 7.33, "electron_affinity": 0.99}, "gap": 6.34}}}, "r²SCAN+rVV10_structure": {"about": "Coordinations are Hoppe's effective ones, with their weighted bond lengths. An anion's charge is Bader's, with its hydrogens'. A face's anions are those down to 1.2 Å under its outer layer of cations.", "space_group_within_0.05_A": "P2_1/c", "its_cut_leaves_two_like_faces": true, "the_crystal": {"coordination": 5.7, "bond_A": 2.096, "bader_charge_e": 2.69, "anions": ["8 O on 3 cations at 2.11 Å, -1.34 e"]}, "layers_of_cations_from_the_top": {"coordination": [5.3, 5.8, 5.8, 5.8, 5.8, 5.3], "bond_A": [2.071, 2.095, 2.096, 2.096, 2.095, 2.071], "bader_charge_e": [2.64, 2.69, 2.69, 2.69, 2.69, 2.64]}, "spacings_between_them_A": [3.745, 3.739, 3.75, 3.739, 3.745], "their_changes_from_the_crystal's_percent": [0.0, -0.2, 0.1, -0.2, 0.0], "each_face's_anions_and_any_foreign_ones_inside": {"top": ["2 O on 2 cations at 2.01 Å, -1.26 e", "4 O on 3 cations at 2.10 Å, -1.35 e"], "bottom": ["2 O on 2 cations at 2.01 Å, -1.26 e", "4 O on 3 cations at 2.10 Å, -1.35 e"]}, "cell_A": [[5.183, 0.0, 0.0], [0.0, 7.538, 0.0], [0.0, 0.0, 35.1]], "fractional_positions": {"O": "0.9564 0.4892 0.8000; 0.5436 0.9892 0.8000; 0.0601 0.0904 0.7848; 0.4399 0.5904 0.7848; 0.5703 0.2884 0.7520; 0.9297 0.7884 0.7520; 0.4275 0.8843 0.7320; 0.0725 0.3843 0.7320; 0.9199 0.0453 0.6954; 0.5801 0.5453 0.6954; 0.0748 0.6545 0.6741; 0.4252 0.1545 0.6741; 0.5602 0.8471 0.6455; 0.9398 0.3471 0.6455; 0.4406 0.4527 0.6256; 0.0594 0.9527 0.6256; 0.9343 0.6080 0.5881; 0.5657 0.1080 0.5881; 0.0671 0.2129 0.5675; 0.4329 0.7129 0.5675; 0.5657 0.4054 0.5391; 0.9343 0.9054 0.5391; 0.4337 0.0107 0.5190; 0.0663 0.5107 0.5190; 0.9337 0.1655 0.4810; 0.5663 0.6655 0.4810; 0.0657 0.7708 0.4609; 0.4343 0.2708 0.4609; 0.5671 0.9634 0.4325; 0.9329 0.4634 0.4325; 0.4343 0.5683 0.4119; 0.0657 0.0683 0.4119; 0.9406 0.7235 0.3744; 0.5594 0.2235 0.3744; 0.0602 0.3291 0.3545; 0.4398 0.8291 0.3545; 0.5748 0.5217 0.3259; 0.9252 0.0217 0.3259; 0.4199 0.1309 0.3046; 0.0801 0.6309 0.3046; 0.9275 0.2919 0.2680; 0.5725 0.7919 0.2680; 0.0703 0.8878 0.2480; 0.4297 0.3878 0.2480; 0.5601 0.0858 0.2152; 0.9399 0.5858 0.2152; 0.0436 0.1870 0.2000; 0.4564 0.6870 0.2000", "Zr": "0.2332 0.3347 0.7832; 0.2668 0.8347 0.7832; 0.7454 0.0462 0.7501; 0.7546 0.5462 0.7501; 0.2385 0.8978 0.6799; 0.2615 0.3978 0.6799; 0.7528 0.6129 0.6400; 0.7472 0.1129 0.6400; 0.2491 0.4501 0.5743; 0.2509 0.9501 0.5743; 0.7499 0.1683 0.5326; 0.7501 0.6683 0.5326; 0.2499 0.0079 0.4674; 0.2501 0.5079 0.4674; 0.7491 0.7261 0.4257; 0.7509 0.2261 0.4257; 0.2528 0.5633 0.3600; 0.2472 0.0633 0.3600; 0.7385 0.2784 0.3201; 0.7615 0.7784 0.3201; 0.2454 0.1300 0.2499; 0.2546 0.6300 0.2499; 0.7332 0.8415 0.2168; 0.7668 0.3415 0.2168"}}, "notes_on_the_results": {"doubts": ["ZrO2's free Pbcn crystal isn't quite a minimum in r²SCAN+rVV10. "]}, "run_times": ["a crystal's r²SCAN+rVV10 relaxation in VASP, with steps from PET-MAD, 10 runs (12 to 24 atoms): 274 to 1,537 s each on 16 vCPUs (AMD EPYC, Intel Xeon).", "a search of the faces with the learned potential PET-MAD, 2 runs (72 atoms): 115 to 201 s each on 16 vCPUs (Intel Xeon).", "a film's r²SCAN+rVV10 relaxation in VASP, with steps from PET-MAD, 21 runs (72 atoms): 866 to 2,576 s each on 16 vCPUs (AMD EPYC, Intel Xeon).", "relaxations with the learned potential PET-MAD (72 atoms): 106 s on 8 vCPUs (AMD EPYC).", "a film's single points in VASP, in r²SCAN+rVV10, r²SCAN, PBEsol and the LDA, with Bader's charges by critic2 (72 atoms): 1,523 s on 16 vCPUs (AMD EPYC).", "a film's one-shot HSE06 single point in VASP, after one in r²SCAN+rVV10 (72 atoms): 1,565 s on 32 vCPUs (AMD EPYC).", "a crystal's single points in VASP, in r²SCAN+rVV10, r²SCAN, PBEsol and the LDA, with Bader's charges by critic2 (12 atoms): 157 s on 8 vCPUs (Intel Xeon).", "a crystal's one-shot HSE06 single point in VASP, after one in r²SCAN+rVV10, 3 runs (12 atoms): 168 to 199 s each on 8 vCPUs (AMD EPYC, Intel Xeon).", "a crystal's single points in VASP, in r²SCAN+rVV10, r²SCAN, PBEsol and the LDA, with Bader's charges by critic2, 2 runs (12 atoms): 179 to 256 s each on 16 vCPUs (AMD EPYC).", "a crystal's r²SCAN+rVV10 relaxation in VASP, with steps from PET-MAD, 2 runs (12 atoms): 330 to 446 s each on 8 vCPUs (Intel Xeon)."]}